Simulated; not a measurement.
{"formula": "TaW2Mo", "space_group": "Imm2", "property": "optical response and colour of a metal", "method": {"name": "r²SCAN", "program": "dft", "known_error": "In our tests on 21 metals, its reflectance near 633 nm missed the measured one by 4 percentage points in the median, but by 19 to 28 in copper, TiN and AuAl₂, and in an earlier test by 38 in VN."}, "notes": ["The spectrum is that of independent particles, without local fields or spin–orbit coupling. The free electrons' damping isn't calculated, but taken as 0.1 eV. The transitions between bands are smeared by 0.1 eV, and their lifetimes, which would smooth peaks and dips, are left out.", "A reflectance is a flat surface's at normal incidence, and the colour is that of its mirror reflection in daylight. They and ε are means over polarisations. The film is free-standing and has that mean ε, and the sunlight is AM1.5G. The sphere is far smaller than the wavelength, and a value for a range is a mean over photon energy.", "The lowest plasmon is taken as the first energy at which ε₁ rises through zero with an ε₂ under 2, or under 5 if that zero is sharp. The strongest peak of energy loss can lie far higher. Over 8 eV ε₁ often grazes zero, so the plasmon can be many eV wide, and another zero could have counted. Its energy hasn't been tested against measurement."], "values": {"unscreened_plasma_energy_of_free_electrons_eV": 6.73, "least_unscreened_plasma_energy_over_polarisations_eV": 6.45, "polarisation_of_plasmon_and_onset": "none, as they are those of the mean ε", "lowest_plasmon_eV": 15.39, "interband_onset_eV": null, "reflectance_percent": {"450 nm": 54, "550 nm": 55, "633 nm": 59, "650 nm": 60}, "permittivity_at_633_nm": {"ε1": -2.0, "ε2": 25}, "interband_ε2": {"0.5 eV": 47, "0.75 eV": 35, "1 eV": 36, "1.25 eV": 34, "1.5 eV": 31, "2 eV": 24, "3 eV": 22, "5 eV": 20}, "plasmonic_quality_−ε1/ε2_at_633_nm": 0.08, "colour_CIELAB": {"L*": 79, "a*": 2, "b*": 2, "C*": 2}, "sunlight_absorbed_by_an_opaque_piece_percent": 36, "daylight_through_a_10_nm_film_percent": 19, "width_of_hyperbolic_range_eV": 0.0, "absorption_of_a_small_sphere_in_water_um2_per_um3": {"400 to 700 nm": 11, "700 to 1350 nm": 4.1}, "mean_interband_ε2_from_800_to_2500_nm": 35}, "structure": {"cell": {"a": 3.192, "b": 4.52, "c": 9.018}, "sites": [["Ta", "2a", 0, 0, 0], ["W", "2a", 0, 0, 0.4984], ["W", "2b", 0, 0.5, 0.2453], ["Mo", "2b", 0, 0.5, 0.752]], "relaxed_in": "r²SCAN", "starting_structure": "a calculated one from the Alexandria database"}, "ground_state": {"method": "r²SCAN", "program": "dft", "energy_above_hull_meV_per_atom": 26, "magnetic_order": "none"}, "notes_on_the_results": {"notes": ["The free electrons' plasma energy is 6.73 eV (6.8 along a, 6.9 along b and 6.5 along c). The mean ε₁ first rises through zero at 2.13 eV, but with an ε₂ of 24 that is too damped to count as a plasmon. The lowest zero that is sharp, or has little loss, is the plasmon at 15.39 eV.", "Up to 8 eV, the mean ε₂ of the transitions between bands has a local peak of 21 at 5.4 eV. It is already over 1 at 0.3 eV, the lowest energy that is looked at, so no onset is given. A clear window, in which it stays under 1 just above the plasmon, is looked for only where the plasmon lies under 5 eV.", "At 633 nm, depending on the polarisation, it reflects 60% along a, 58% along b and 57% along c, a contrast of 3 points.", "The absorption of a small sphere of it in water has no strong, clear peak between 0.5 and 5 eV, but rises to 26 μm² per μm³ by 5 eV. The sphere's plasmon needs ε₁ near −3.5 and a small ε₂.", "From 1.98 eV to 2.26 eV, ε₁ is negative for one polarisation and positive for another, and that is the widest of several such stretches. But to count as hyperbolic it has to be larger in size than ε₂ in both, and no such range is 0.05 eV wide. Within that stretch it comes nearest at 2.08 eV, where ε is −1.3 + 26i along a, −1.1 + 21i along b and 1.2 + 24i along c.", "The remaining notes are on the crystal's structure and ground state.", "Another structure of this formula, one from Alexandria in space group Immm, lies 21 meV per atom below the crystal."]}, "run_times": {"this_property": ["r²SCAN single point with independent-particle optics (4 atoms, 960 k-points, 480-point k-mesh for the optics, 70 bands, k·p interpolation between the k-points): 1.7 min on 4 vCPUs (Intel Xeon)."]}}